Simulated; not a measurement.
{"formula": "K2ReOCl5", "space_group": "Pnma", "property": "Bader charges", "method": {"name": "r²SCAN+rVV10, with Bader's analysis of the density", "program": "our DFT code", "known_error": "In our tests on over 100 crystals, our DFT code's and VASP's mean charges of an element differed by 0.01 e in the median, and by about 0.3 e at most, in perchlorates, where our DFT code's match a calculation with all the electrons."}, "notes": ["Sites are numbered by element in the order of the structure's list, and are given only where an element's atoms differ by 0.05 e or more.", "A Bader charge is not an oxidation state: in a salt it's usually smaller, and in an alloy it also counts how the atoms share the space.", "Our own script averages the atoms' charges, and gives any maximum of the density on a bond between two like atoms of a non-metal or metalloid to those atoms.", "The values leave out spin–orbit coupling."], "caution": "The crystal's structure or ground state is in some doubt; see the notes after the results.", "structure": {"cell": {"a": 12.973, "b": 9.917, "c": 6.657}, "sites": [["K", "8d", 0.1397, 0.0012, 0.1753], ["Re", "4c", 0.4042, 0.25, 0.1675], ["O", "4c", 0.0041, 0.25, 0.489], ["Cl", "4c", 0.2506, 0.25, 0.4004], ["Cl", "4c", 0.2739, 0.25, 0.9175], ["Cl", "4c", 0.4992, 0.25, 0.4743], ["Cl", "8d", 0.1087, 0.5107, 0.6871]], "relaxed_in": "r²SCAN+rVV10", "starting_structure": "a calculated one from the Materials Project"}, "values": {"mean_charges_e": {"K": 0.87, "Re": 2.08, "O": -0.73, "Cl": -0.62}, "charges_of_unlike_sites_e": {"Cl1": -0.7, "Cl2": -0.6, "Cl3": -0.61, "Cl4": -0.6}, "mean_basin_volumes_Å3": {"K": 20.5, "Re": 12.5, "O": 16.7, "Cl": 28.8}}, "ground_state": {"method": "r²SCAN+rVV10", "program": "our DFT code", "energy_above_hull_meV_per_atom": 28, "magnetic_order": "none"}, "notes_on_the_results": {"notes": ["The remaining notes are on the crystal's structure and ground state.", "At its size, the gap in r²SCAN+rVV10 is typically 20 to 40% too narrow, by our tests, and can be under half the real one."]}, "run_times": {"this_property": ["Our DFT code, r²SCAN+rVV10 single point with Bader charges (36 atoms, 48 k-points): 29 s on 16 vCPUs (AMD EPYC)."]}}